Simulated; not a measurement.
{"formula": "Sr7Ca2Al3O12F3", "space_group": "P1", "property": "spin–orbit splittings at the band edges", "method": {"name": "r²SCAN with spin–orbit coupling", "program": "dft", "known_error": "In our tests on 11 semiconductors with no atom heavier than tellurium, r²SCAN's split-off energies were typically 5% under the measured ones (in Carrier and Wei, arXiv:cond-mat/0403409), while its gaps are usually too narrow, and its spin splittings have had only one test against measurement (Sakano et al., arXiv:1205.3005)."}, "notes": ["The bands, and so the gap, were made self-consistent with spin–orbit coupling, with no atom moved.", "Coordinates of k are in the reciprocal axes of the conventional cell.", "The remaining notes are on the crystal's structure and ground state.", "The gap in r²SCAN is typically 20 to 30% too narrow, by our tests."], "structure": {"cell": {"a": 6.671, "b": 7.239, "c": 17.315, "alpha": 82.13, "beta": 89.27, "gamma": 63.03}, "sites": [["Sr", "1a", 0, 0, 0], ["Sr", "1a", 0.0033, 1.0014, 0.4964], ["Sr", "1a", 0.1072, 0.442, 0.0276], ["Sr", "1a", 0.221, 0.8863, 0.8055], ["Sr", "1a", 0.337, 0.3307, 0.3297], ["Sr", "1a", 0.3342, 0.3339, 0.8315], ["Sr", "1a", 0.4459, 0.7768, 0.358], ["Sr", "1a", 0.444, 0.4407, 0.5262], ["Sr", "1a", 0.5578, 0.2179, 0.1382], ["Sr", "1a", 0.6667, 0.6641, 0.1654], ["Sr", "1a", 0.668, 0.6681, 0.6638], ["Sr", "1a", 0.7754, 0.1101, 0.6928], ["Sr", "1a", 0.7732, 0.7744, 0.8617], ["Sr", "1a", 0.8913, 0.554, 0.4701], ["Ca", "1a", 0.1123, 0.1105, 0.1928], ["Ca", "1a", 0.2172, 0.2167, 0.64], ["Ca", "1a", 0.5495, 0.5474, 0.9739], ["Ca", "1a", 0.8892, 0.8853, 0.304], ["Al", "1a", 0.1675, 0.6636, 0.1655], ["Al", "1a", 0.1661, 0.666, 0.6651], ["Al", "1a", 0.4945, 0.997, 0.0012], ["Al", "1a", 0.5018, 0.9984, 0.4974], ["Al", "1a", 0.8317, 0.3314, 0.8323], ["Al", "1a", 0.8392, 0.3328, 0.3296], ["O", "1a", 0.0005, 0.708, 0.7475], ["O", "1a", 0.0439, 0.6204, 0.5846], ["O", "1a", 0.0958, 0.1, 0.3404], ["O", "1a", 0.14, 0.4273, 0.1797], ["O", "1a", 0.1959, 0.9009, 0.6504], ["O", "1a", 0.2412, 0.2276, 0.4844], ["O", "1a", 0.288, 0.7074, 0.2467], ["O", "1a", 0.3274, 0.0408, 0.0839], ["O", "1a", 0.3327, 0.6223, 0.082], ["O", "1a", 0.3736, 0.9513, 0.9204], ["O", "1a", 0.4215, 0.4316, 0.6792], ["O", "1a", 0.4745, 0.7651, 0.511], ["O", "1a", 0.5265, 0.2308, 0.9857], ["O", "1a", 0.5711, 0.5607, 0.8207], ["O", "1a", 0.6172, 0.0394, 0.5808], ["O", "1a", 0.6695, 0.9595, 0.4143], ["O", "1a", 0.6768, 0.3704, 0.4129], ["O", "1a", 0.7187, 0.2872, 0.2488], ["O", "1a", 0.7505, 0.763, 0.0156], ["O", "1a", 0.8031, 0.0988, 0.8454], ["O", "1a", 0.8642, 0.5701, 0.3161], ["O", "1a", 0.9119, 0.8974, 0.1543], ["O", "1a", 0.9487, 0.3716, 0.9155], ["O", "1a", 0.9991, 0.2923, 0.7491], ["F", "1a", 0.1615, 0.6719, 0.4123], ["F", "1a", 0.1725, 0.6598, 0.9174], ["F", "1a", 0.4912, 0.0031, 0.7469], ["F", "1a", 0.5032, 0.9979, 0.2485], ["F", "1a", 0.8319, 0.3295, 0.082], ["F", "1a", 0.8427, 0.3284, 0.5831]], "relaxed_in": "r²SCAN", "starting_structure": "a calculated one from the Materials Project"}, "values": {"r²SCAN_gap_without_the_coupling_eV": 5.17, "r²SCAN_gap_with_the_coupling_eV": 5.17, "valence_top_at": "zone-boundary point k = (0.5, 0, 0)", "conduction_bottom_at": "Γ", "valence_spin_splitting_meV": 0, "valence_spin_splitting_coefficient_α_eV_Å": "under 0.05", "conduction_spin_splitting_meV": 0, "conduction_spin_splitting_coefficient_α_eV_Å": "under 0.05"}, "ground_state": {"method": "r²SCAN", "program": "dft", "energy_above_hull_meV_per_atom": 11, "magnetic_order": "none"}, "notes_on_the_results": {"notes": ["Without the coupling, neither edge is a threefold level that lies clear of the other bands, so no split-off energy is given.", "Spins at the valence edge: the band's two branches lie within 1 meV of each other. Near the zone-boundary point k = (0.5, 0, 0) they have no splitting that is linear in k, or one with a coefficient under 0.05 eV Å.", "Spins at the conduction edge: the band's two branches lie within 1 meV of each other. Near Γ they have no splitting that is linear in k, or one with a coefficient under 0.05 eV Å."]}, "run_times": {"this_property": ["r²SCAN+SOC single point with band energies (54 atoms, 16 k-points, with a search for the band edges over many further k-points): 16 min on 16 vCPUs (Intel Xeon)."]}}